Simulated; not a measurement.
{"formula": "RbMg2Cd2As3", "space_group": "R-3m", "property": "band gap", "method": {"name": "HSE06, without phonons or spin–orbit coupling, but for the values that name the coupling", "program": "dft", "known_error": "In our tests on 27 semiconductors to which it gave under 1 eV, HSE06 missed the measured gap by 0.2 eV on average."}, "notes": ["In our tests on 16 gaps under 4 eV, HSE06 with the coupling was 0.2 eV narrower than measured on average, and it can be 1 eV narrower in an ionic crystal."], "values": {"band_gap_eV": 0.85, "gap_type": "direct", "valence_top_at": "Γ", "conduction_bottom_at": "Γ", "least_direct_gap_eV": 0.85, "band_gap_with_spin_orbit_eV": 0.77}, "structure": {"cell": {"a": 4.438, "c": 36.682}, "sites": [["Rb", "3a", 0, 0, 0], ["Mg", "6c", 0, 0, 0.1974], ["Cd", "6c", 0, 0, 0.4143], ["As", "3b", 0, 0, 0.5], ["As", "6c", 0, 0, 0.2679]], "relaxed_in": "r²SCAN+rVV10", "starting_structure": "a calculated one, made by putting other elements into a structure from the Materials Project or the Crystallography Open Database and relaxing it with the learned potential PET-OMat"}, "ground_state": {"method": "r²SCAN+rVV10", "program": "dft", "energy_above_hull_meV_per_atom": 0, "band_gap_eV": 0.59, "magnetic_order": "none"}, "notes_on_the_results": {"notes": ["The gap with spin–orbit coupling is HSE06's, less the 0.08 eV that the coupling takes from the gap in r²SCAN on this structure."]}, "run_times": {"this_property": ["HSE06 single point with band energies (8 atoms, 100 k-points, bands at 2 k-points): 73 s on 16 vCPUs (Intel Xeon).", "r²SCAN single point, 2 runs (8 atoms): 7 s (50 k-points) and 11 s (196 k-points) on 4 vCPUs (Intel Xeon).", "r²SCAN single point with band energies, 2 runs (8 atoms, 98 k-points): 7 s (bands at 3 k-points) and 19 s (bands at 88 k-points) on 4 vCPUs (Intel Xeon).", "r²SCAN+SOC single point with band energies (8 atoms, 100 k-points, with a search for the band edges over many further k-points): 13 s on 16 vCPUs (AMD EPYC).", "Together these used 26 vCPU-minutes.", "Of these, the runs added for a study of the band edges with spin–orbit coupling (methods run: r²SCAN, r²SCAN+SOC) used 6.4 vCPU-minutes.", "A calculation may also rest on runs that weren't added for it."]}}